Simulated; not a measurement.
{"series": "TiF* → Ti* + F*, on the clean faces of conductors", "what_changes": "the face", "about": "These values are gathered from the members' own records, and the series may have further members that aren't given here. A pair of members is compared in the methods that have both. The methods disagree on it if two put it in opposite orders, each by more than any stated margin, and it's otherwise too close to tell if one is within that margin. Signs are counted likewise. A percentage is null where the mean size is within the margin. Agreement between methods doesn't show that they're right.", "quantities": [{"quantity": "the reaction's energy, in eV", "methods_and_checks": ["Plane-wave PAW DFT. rev-vdW-DF2 made the structures and vibrations, from starts that learned potentials proposed, and r²SCAN+rVV10, optB88-vdW and RPBE are single points on those structures. optB88-vdW is close kin to rev-vdW-DF2, so their agreement shows little, and RPBE has no dispersion, so it binds large fragments too weakly. A star marks what is adsorbed. Each fragment is alone in its cell on a clean face, where a film that grows is crowded and rough. Energies are electronic, with no zero-point energy unless they say so. Against 9 binding energies of H, O and small molecules on Ru, Rh and Ir, derived from measurements, the mean absolute error was 0.33 eV (29% of the mean size) in rev-vdW-DF2, 0.49 (43%) in r²SCAN+rVV10, 0.33 (29%) in optB88-vdW and 0.29 (25%) in RPBE. In rev-vdW-DF2, all of them were too strong. RPBE's error is mostly that of NH₃ and two alkanes, which it binds too weakly or not at all. In rev-vdW-DF2, 7 differences between them of over 0.2 eV (0.61 on average) were 25% off, and 100% had the right sign. So rev-vdW-DF2 missed our pass mark (0.2 eV and 25%, with differences under 50% off and 85% right in sign). Trends between faces are barely tested. No measured case had a halogen, a precursor or a large ligand, or was on Mo or a compound. In all 26 whole reactions that were checked against tabulated enthalpies (of metal halides, carbonyls and RuO₄), all four methods put the way from the gaseous precursor to the film too far uphill, by a mean 1.6 to 1.9 eV a molecule (47% to 57% of the mean size). Their spread doesn't show this error, and how it's shared among the steps is unknown."], "members": [{"member": "Al₃Ti(110)", "rev-vdW-DF2": 0.85, "r²SCAN+rVV10": 0.92, "optB88-vdW": 0.81, "RPBE": 1.05}, {"member": "C49-TiSi₂(021)", "rev-vdW-DF2": 0.89, "r²SCAN+rVV10": 0.84, "optB88-vdW": 0.91, "RPBE": 1.05}, {"member": "C54-TiSi₂(111)", "rev-vdW-DF2": 1.02, "r²SCAN+rVV10": 0.96, "optB88-vdW": 1.01, "RPBE": 1.0}, {"member": "C54-TiSi₂(131)", "rev-vdW-DF2": 0.51, "r²SCAN+rVV10": 0.65, "optB88-vdW": 0.52, "RPBE": 0.49}, {"member": "TiN(100)", "rev-vdW-DF2": 1.06, "r²SCAN+rVV10": 1.08, "optB88-vdW": 1.02, "RPBE": 1.22}, {"member": "Ti₅Si₃(0001)", "note": "TiF* has no spin in r²SCAN+rVV10, which would make the slab a stronger magnet. Its energy includes rev-vdW-DF2's change with spin less the clean slab's, of -0.07 eV. Ti* has no spin in r²SCAN+rVV10, which would make the slab a stronger magnet. Its energy includes rev-vdW-DF2's change with spin less the clean slab's, of -0.09 eV. F* has no spin in r²SCAN+rVV10, which would make the slab a stronger magnet. Its energy includes rev-vdW-DF2's change with spin less the clean slab's, of -0.04 eV. F* had the program's warning on its electronic state: changed order, unconfirmed state.", "rev-vdW-DF2": -0.3, "r²SCAN+rVV10": -0.3, "optB88-vdW": -0.29, "RPBE": -0.15}, {"member": "γ-TiAl(110)", "note": "TiF* has a moment, but r²SCAN+rVV10 would make the whole slab a magnet. So that method ran without spin, and its energy includes rev-vdW-DF2's change with spin, of -0.01 eV. TiF* has a moment in RPBE that differs from rev-vdW-DF2's by over 2 μB, so that energy may include the slab's own magnetism. Ti* has a moment, but r²SCAN+rVV10 would make the whole slab a magnet. So that method ran without spin, and its energy includes rev-vdW-DF2's change with spin, of -0.03 eV.", "rev-vdW-DF2": 0.75, "r²SCAN+rVV10": 0.87, "optB88-vdW": 0.73, "RPBE": 0.93}], "agreement": {"margin": 0.05, "all methods but RPBE": {"on_each_member's_sign": {"agree": 7, "disagree": 0}, "on_each_pair's_order": {"agree": 16, "disagree": 1, "too_close_to_tell": 4}}, "all methods": {"on_each_member's_sign": {"agree": 7, "disagree": 0}, "on_each_pair's_order": {"agree": 15, "disagree": 1, "too_close_to_tell": 5}}, "r²SCAN+rVV10 against rev-vdW-DF2": {"on_each_member's_sign": {"agree": 7, "disagree": 0}, "on_each_pair's_order": {"agree": 16, "disagree": 0, "too_close_to_tell": 5}, "mean_difference": 0.0343, "mean_absolute_difference_as_percent_of_the_mean_size": 8.6, "mean_absolute_difference_in_changes_between_members_as_percent_of_their_mean_size": 19.3}, "optB88-vdW against rev-vdW-DF2": {"on_each_member's_sign": {"agree": 7, "disagree": 0}, "on_each_pair's_order": {"agree": 19, "disagree": 0, "too_close_to_tell": 2}, "mean_difference": -0.01, "mean_absolute_difference_as_percent_of_the_mean_size": 2.8, "mean_absolute_difference_in_changes_between_members_as_percent_of_their_mean_size": 5.9}, "RPBE against rev-vdW-DF2": {"on_each_member's_sign": {"agree": 7, "disagree": 0}, "on_each_pair's_order": {"agree": 17, "disagree": 0, "too_close_to_tell": 4}, "mean_difference": 0.116, "mean_absolute_difference_as_percent_of_the_mean_size": 16.5, "mean_absolute_difference_in_changes_between_members_as_percent_of_their_mean_size": 20.4}}}, {"quantity": "the barrier, as the rise from the reactants to the highest of them, the top and the products, in eV", "methods_and_checks": ["Plane-wave PAW DFT. rev-vdW-DF2 made the structures and vibrations, from starts that learned potentials proposed, and r²SCAN+rVV10, optB88-vdW and RPBE are single points on those structures. optB88-vdW is close kin to rev-vdW-DF2, so their agreement shows little, and RPBE has no dispersion, so it binds large fragments too weakly. A star marks what is adsorbed. Each fragment is alone in its cell on a clean face, where a film that grows is crowded and rough. Energies are electronic, with no zero-point energy unless they say so. Against 15 barriers of small molecules on Ru, Rh, Ir and NiAl, derived from measurements (three are those of functionals that match molecular beams, one of them RPBE), the mean absolute error was 0.41 eV (46% of the mean size) in rev-vdW-DF2, 0.50 (55%) in r²SCAN+rVV10, 0.35 (39%) in optB88-vdW and 0.16 (18%) in RPBE. On average rev-vdW-DF2 put the 7 from the gas 0.56 eV (77%) too low, the 5 splittings on the surface 0.29 eV (31%) too low and the 3 recombinations 0.28 eV (22%) too high. In rev-vdW-DF2, 29 differences between them of over 0.2 eV (0.87 on average) were 58% off, and 86% had the right sign. So rev-vdW-DF2 missed our pass mark (0.2 eV and 25%, with differences under 50% off and 85% right in sign). RPBE met it. Trends between faces are barely tested. No measured case had a halogen, a precursor or a large ligand, or was on Mo or a silicide. In all 26 whole reactions that were checked against tabulated enthalpies (of metal halides, carbonyls and RuO₄), all four methods put the way from the gaseous precursor to the film too far uphill, by a mean 1.6 to 1.9 eV a molecule (47% to 57% of the mean size). Their spread doesn't show this error, and how it's shared among the steps is unknown."], "members": [{"member": "Al₃Ti(110)", "rev-vdW-DF2": 1.05, "r²SCAN+rVV10": 1.16, "optB88-vdW": 1.01, "RPBE": 1.22}, {"member": "C49-TiSi₂(021)", "rev-vdW-DF2": 1.04, "r²SCAN+rVV10": 1.05, "optB88-vdW": 1.05, "RPBE": 1.05}, {"member": "C54-TiSi₂(111)", "rev-vdW-DF2": 1.03, "r²SCAN+rVV10": 0.99, "optB88-vdW": 1.03, "RPBE": 1.03}, {"member": "C54-TiSi₂(131)", "r²SCAN+rVV10": 1.37, "optB88-vdW": 1.22, "RPBE": 1.16}, {"member": "TiN(100)", "rev-vdW-DF2": 1.32, "r²SCAN+rVV10": 1.23, "RPBE": 1.42}, {"member": "Ti₅Si₃(0001)", "note": "TiF* has no spin in r²SCAN+rVV10, which would make the slab a stronger magnet. Its energy includes rev-vdW-DF2's change with spin less the clean slab's, of -0.07 eV. Ti* has no spin in r²SCAN+rVV10, which would make the slab a stronger magnet. Its energy includes rev-vdW-DF2's change with spin less the clean slab's, of -0.09 eV. F* has no spin in r²SCAN+rVV10, which would make the slab a stronger magnet. Its energy includes rev-vdW-DF2's change with spin less the clean slab's, of -0.04 eV. F* had the program's warning on its electronic state: changed order, unconfirmed state. The top has no spin in r²SCAN+rVV10, which would make the slab a stronger magnet. Its energy includes rev-vdW-DF2's change with spin less the clean slab's, of -0.03 eV.", "rev-vdW-DF2": 0.72, "r²SCAN+rVV10": 0.8, "optB88-vdW": 0.73, "RPBE": 0.7}, {"member": "γ-TiAl(110)", "note": "TiF* has a moment, but r²SCAN+rVV10 would make the whole slab a magnet. So that method ran without spin, and its energy includes rev-vdW-DF2's change with spin, of -0.01 eV. TiF* has a moment in RPBE that differs from rev-vdW-DF2's by over 2 μB, so that energy may include the slab's own magnetism. Ti* has a moment, but r²SCAN+rVV10 would make the whole slab a magnet. So that method ran without spin, and its energy includes rev-vdW-DF2's change with spin, of -0.03 eV. The top has a moment, but r²SCAN+rVV10 would make the whole slab a magnet. So that method ran without spin, and its energy includes rev-vdW-DF2's change with spin, of -0.05 eV.", "rev-vdW-DF2": 1.03, "r²SCAN+rVV10": 1.2, "optB88-vdW": 1.01, "RPBE": 1.14}]}]}